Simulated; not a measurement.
{"formula": "CaZn(SO4)2", "space_group": "C2/m", "property": "orbital make-up of the electronic states", "method": {"name": "r²SCAN, with Löwdin's projections of the states", "program": "our DFT code", "known_error": "In our tests on 61 crystals, our DFT code and VASP agreed within 0.05 eV on a centre and 1 point on a share nine times in ten, but another choice of orbitals often changes a share by 10 to 60% of itself, and typically moves a centre by 0.1 eV, or by 0.3 for an early metal's d and 0.7 for a metal's p."}, "notes": ["Our DFT code projects the states on free atoms' orbitals, made orthogonal by Löwdin's method, and our own script averages over energy, so counts and shares are approximate.", "A shell's centre is the mean energy of the middle 80% of its filled states, over all its element's atoms, and its marks are the means around their 10% and 90% points. Its count includes its share of the bonds, so a formally empty shell has one too.", "What a shell has below the lowest energy that is counted, as in the 2s bands of N, O and F, is left out, so its count can be short.", "In our tests against measurement (in arXiv:1505.05245 and arXiv:2007.11150), r²SCAN put the d states of Zn and Cd 1.6 to 3.2 eV too high.", "Energies are from the valence-band top, and states are counted down to −12 eV, or −17 for Zn 3d. A shell may have gaps between its marks, so its centre is a mean and needn't be a level. Weight in a distant band can pull a mark far out, and the centre too.", "The shares of the highest filled and the lowest empty state are means over any states that are degenerate with them. Those within 0.3 eV can differ, since a flatter band nearby can outweigh that state.", "The empty d shell of Ca is projected on for the shares, and not for the counts.", "The d shell of Ca is wide enough to take in part of the neighbours' states, so its weight in the filled states can be too high.", "The remaining notes are on the crystal's structure and ground state.", "The gap in r²SCAN is typically 20 to 30% too narrow, by our tests."], "caution": "Some of these results are doubtful; see the notes after them.", "structure": {"cell": {"a": 7.987, "b": 5.249, "c": 7.062, "beta": 92.79}, "sites": [["Ca", "2a", 0, 0, 0], ["Zn", "2c", 0, 0, 0.5], ["S", "4i", 0.3626, 0, 0.7288], ["O", "4i", 0.2468, 0, 0.5628], ["O", "4i", 0.2806, 0, 0.9106], ["O", "8j", 0.0287, 0.2682, 0.276]], "relaxed_in": "r²SCAN", "starting_structure": "a calculated one, made by putting other elements into a structure from the Materials Project or the Crystallography Open Database and relaxing it with the learned potential PET-OMat"}, "values": {"filled_shells": {"Zn 3d": {"electrons_per_atom": 10.0, "centre_eV": -3.86, "lower_mark_eV": -5.2, "upper_mark_eV": -2.0}, "S 3p": {"electrons_per_atom": 1.2, "centre_eV": -6.23, "lower_mark_eV": -7.1, "upper_mark_eV": -3.3}, "O 2p": {"electrons_per_atom": 5.0, "centre_eV": -3.02, "lower_mark_eV": -7.1, "upper_mark_eV": -0.5}}, "shares_within_0.3_eV_of_the_valence_band_top_percent": {"O 2p": 92, "Zn 3d": 6, "Ca 3d": 1, "the rest": 1}, "shares_within_0.3_eV_of_the_conduction_band_bottom_percent": {"O 2p": 7, "S 3p": 1, "the rest": 91}, "shares_of_the_highest_filled_state_percent": {"O 2p": 92, "Zn 3d": 6, "Ca 3d": 1, "the rest": 1}, "shares_of_the_lowest_empty_state_percent": {"O 2p": 5, "S 3p": 1, "the rest": 94}}, "ground_state": {"method": "r²SCAN", "program": "our DFT code", "energy_above_hull_meV_per_atom": 16, "magnetic_order": "none"}, "notes_on_the_results": {"notes": ["The rest of the states lies in shells that aren't named, such as most elements' outer s, or in no orbital, as between the atoms. At the conduction-band bottom it is so large that the named shells are a poor description. Most metals' empty p shells aren't projected on, so their neighbours' counts and shares take in part of that weight."]}, "run_times": {"this_property": ["Our DFT code, r²SCAN single point with density of states, 2 runs (12 atoms, 144 k-points, 1,352-point k-mesh for the density of states): 18 to 20 s each on 16 vCPUs (AMD EPYC).", "Of these, the runs added for the analysis of the shells (methods run: r²SCAN) used 5.3 vCPU-minutes.", "Of these, the runs added for the analysis of the band edges (methods run: r²SCAN) used 4.8 vCPU-minutes.", "A calculation may also rest on runs that weren't added for it."]}}